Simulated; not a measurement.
{"step": "Al(CH3CH(CH2)CH3)2Cl* → Al(CH3CH(CH2)CH3)2* + Cl*", "abbreviations": {"CH3CH(CH2)CH3": "isobutyl, C4H9"}, "face": "NiAl(100)", "about": "Part of a network of reactions for the thermal atomic layer deposition of NiAl on itself. The slab was cut from the crystal at rev-vdW-DF2's lattice (a = 2.881 Å), and is 8.6 Å thick, with its lowest 57% of atoms held and Al outermost. In rev-vdW-DF2 its surface energy is 26% above that of the lowest face that was tried, (110), at chemical potentials midway between those of the film's equilibria with its two neighbouring solids. In rev-vdW-DF2's tests of this slab with Cl, CO and an adatom, a finer k-mesh than the energies' moved an energy of adsorption by up to 0.02 eV (1.4%), a wider cell (where the site was the same) by 0.007 eV (0.4%), and more held layers by 0.03 eV (1.9%), where the percentages are of those energies' mean size.", "method": "Plane-wave PAW DFT in our DFT code. rev-vdW-DF2 made the structures and vibrations, from starts that learned potentials proposed, and r²SCAN+rVV10, optB88-vdW and RPBE are single points on those structures. optB88-vdW is close kin to rev-vdW-DF2, so their agreement shows little, and RPBE has no dispersion, so it binds large fragments too weakly. A star marks what is adsorbed. Each fragment is alone in its cell on a clean face, where a film that grows is crowded and rough. Energies are electronic, with no zero-point energy unless they say so. The slab is Al72Ni54, with its lowest 72 atoms held, in a cell of 1.49 nm² by 27.5 Å, with a dipole correction. Its k-mesh is 2×2 shifted for structures and 3×3 shifted for energies, which are extrapolated from a Gaussian smearing of 0.2 eV. Each energy had a search for lower electronic states. rev-vdW-DF2's also tested for a magnet, and the other methods have spin only where it found one. Wavenumbers are with the slab held still, so by the reduced mass the stretch of a bond to one of its atoms is too low, by up to about half where that atom is much the lighter. Reactants and products are each at their lowest found, and apart, from runs that aren't among those timed here. Free molecules and solids were relaxed in rev-vdW-DF2 too, in cells and meshes of their own, and each method has one cutoff for them and the slab. Atoms count as bonded within 1.22 times the sum of their covalent radii plus 0.1 Å, and hollows of different stacking aren't told apart.", "search": "The learned potential PET-MAD began 18 scans and 40 guesses with the bonds half made, and refined the lowest, which it also tried at 24 other places. Another learned potential climbed from 32 copies of the lowest tops. DFT tried 3 of the lowest paths, and a lower one may exist. Moves between sites and conformers are taken to be faster than the step. One calculator jumped between all these structures, which is the likely cause of any warning on its trajectory's energy.", "known_errors": ["Against 15 barriers of small molecules on Ru, Rh, Ir and NiAl, derived from measurements (three are those of functionals that match molecular beams, one of them RPBE), the mean absolute error was 0.41 eV (46% of the mean size) in rev-vdW-DF2, 0.50 (55%) in r²SCAN+rVV10, 0.35 (39%) in optB88-vdW and 0.16 (18%) in RPBE. On average rev-vdW-DF2 put the 7 from the gas 0.56 eV (77%) too low, the 5 splittings on the surface 0.29 eV (31%) too low and the 3 recombinations 0.28 eV (22%) too high. In rev-vdW-DF2, 29 differences between them of over 0.2 eV (0.87 on average) were 58% off, and 86% had the right sign. So rev-vdW-DF2 missed our pass mark (0.2 eV and 25%, with differences under 50% off and 85% right in sign). RPBE met it. Trends between faces are barely tested. No measured case had a halogen, a precursor or a large ligand, or was on Mo or a silicide.", "In all 26 whole reactions that were checked against tabulated enthalpies (of metal halides, carbonyls and RuO₄), all four methods put the way from the gaseous precursor to the film too far uphill, by a mean 1.6 to 1.9 eV a molecule (47% to 57% of the mean size). Their spread doesn't show this error, and how it's shared among the steps is unknown.", "A random 162 steps were searched again on PET-MAD alone, about three times as hard and from another seed. In rev-vdW-DF2 its top was over 0.1 eV lower (about 14% of a typical barrier) in 24, and that much higher in 11. Only 10 of the lower ones were converged saddles that lead to the products, and those were at most 0.5 eV lower.", "As a test of the program alone, VASP made r²SCAN+rVV10 single points on the same structures for 1099 steps of smaller fragments without spin. Its barriers differed from our DFT code's by a mean 0.004 eV (0.6% of their mean size), and by at most 0.03."], "outcome": "The top is a saddle that was converged on DFT's forces, with a negative curvature along its mode. DFT relaxations from its two sides gave the structures before and after it. Those could stop at 0.05 eV/Å, so either may be a shelf and no true minimum.", "top_above_the_reactants_eV": {"rev-vdW-DF2": 0.23, "r²SCAN+rVV10": 0.3, "optB88-vdW": 0.21, "RPBE": 0.15, "range": "0.15 eV, 67% of their mean size (0.09 eV without RPBE)"}, "top_above_the_free_molecule_eV": {"rev-vdW-DF2": -2.03, "r²SCAN+rVV10": -2.11, "optB88-vdW": -2.19, "RPBE": -0.57, "range": "1.62 eV, 94% of their mean size (0.16 eV without RPBE)", "signs": "agree"}, "reaction_energy_eV": {"rev-vdW-DF2": -0.22, "r²SCAN+rVV10": -0.27, "optB88-vdW": -0.14, "RPBE": -0.35, "range": "0.21 eV, 86% of their mean size (0.13 eV without RPBE)", "signs": "agree"}, "rates": {"about": "By transition-state theory, at kT/h over the highest in free energy of the top and the two sides, with no tunnelling, diffusion or count of equivalent paths. Where two fragments meet, a constant is per site, and is to be multiplied by both coverages. The adsorbate's atoms vibrate harmonically on a rigid slab, with imaginary modes and those under 50 cm⁻¹ raised to that, which understates the entropy of what is loosely bound.", "°C": [200, 300, 400], "forward": {"rev-vdW-DF2_zero_point_change_to_the_top_eV": -0.01, "rev-vdW-DF2_prefactor_over_the_top_at_300_°C_per_s": "7.2e+12", "log10_rate_constant_per_s": {"rev-vdW-DF2": [10.5, 11.0, 11.3], "r²SCAN+rVV10": [9.8, 10.3, 10.7], "optB88-vdW": [10.7, 11.1, 11.4], "RPBE": [11.4, 11.7, 11.9], "range": [1.6, 1.4, 1.2], "range_without_RPBE": [0.9, 0.8, 0.7]}}, "backward": {"rev-vdW-DF2_zero_point_change_to_the_top_eV": -0.04, "rev-vdW-DF2_prefactor_over_the_top_at_300_°C_per_s": "4.5e+12", "log10_rate_constant_per_s": {"rev-vdW-DF2": [8.3, 9.1, 9.6], "r²SCAN+rVV10": [7.1, 8.1, 8.8], "optB88-vdW": [9.4, 9.9, 10.3], "RPBE": [7.8, 8.7, 9.3], "range": [2.3, 1.8, 1.5], "range_without_RPBE": [2.3, 1.8, 1.5]}}, "from_the_gas": {"about": "Of an ideal gas that is trapped at every collision, and then either leaves or takes this step, on 15 sites a nm².", "collisions_per_site_and_s_at_10_Pa": [6100.0, 5500.0, 5100.0], "log10_chance_per_collision": {"rev-vdW-DF2": [0.0, 0.0, 0.0], "r²SCAN+rVV10": [0.0, 0.0, 0.0], "optB88-vdW": [0.0, 0.0, 0.0], "RPBE": [-0.1, -0.6, -1.3], "range": [0.1, 0.6, 1.3], "range_without_RPBE": [0.0, 0.0, 0.0]}}}, "in_rev-vdW-DF2": {"apart": {"Al(CH3CH(CH2)CH3)2Cl*": "Al to 1 Al; Cl to 1 Al", "Al(CH3CH(CH2)CH3)2*": "Al to 4 Al; C to 1 Al", "Cl*": "Cl to 2 Al"}, "along_the_path": {"before": {"eV_against_the_top_on_the_structures_mesh": -0.22, "parting_Al1–Cl28_Å": 2.44, "bonded": "Al to 1 Al; Cl to 1 Al"}, "top": {"eV_against_the_top_on_the_structures_mesh": 0.0, "parting_Al1–Cl28_Å": 3.3, "bonded": "Al to 1 Al; Cl to 1 Al"}, "after": {"eV_against_the_top_on_the_structures_mesh": -0.14, "parting_Al1–Cl28_Å": 4.45, "bonded": "Al to 2 Al; Cl to 1 Al"}}, "at_the_top": {"bonds_to_the_slab_Å": {"Al1–Al(s)": [2.57], "Cl28–Al(s)": [2.22]}, "own_bonds_Å": {"Al1–C2": 2.0, "C2–C5": 1.54, "C5–C7": 1.53, "C5–C11": 1.53, "Al1–C15": 2.0, "C15–C18": 1.53, "C18–H19": 1.15, "C18–C20": 1.53, "C18–C24": 1.53}, "bader_charge_e": "not given, as its basins were doubtful", "work_function_eV": {"clean": 4.24, "with_it": 4.11}, "largest_move_of_a_slab_atom_Å": 0.13, "wavenumbers_cm-1": "51i 37 44 46 59 64 74 80 84 87 102 117 175 186 206 235 246 258 265 270 328 343 369 376 420 433 551 592 616 652 796 805 876 884 930 938 939 946 977 1001 1036 1043 1112 1133 1147 1149 1153 1174 1219 1239 1254 1259 1342 1343 1360 1362 1381 1384 1423 1423 1426 1430 1440 1442 1445 1449 2388 2542 2876 2885 2905 2907 2913 2917 2921 2931 2969 2969 2979 2980 2985 2987 2989 3002", "structure_Å": "Al1 0.00 0.00 2.56; C2 -1.03 -1.46 3.47; H3 -1.05 -1.23 4.55; H4 -2.08 -1.40 3.13; C5 -0.52 -2.90 3.30; H6 -0.45 -3.10 2.19; C7 0.89 -3.08 3.85; H8 0.91 -2.86 4.93; H9 1.25 -4.12 3.71; H10 1.62 -2.41 3.35; C11 -1.48 -3.94 3.86; H12 -1.12 -4.97 3.68; H13 -2.48 -3.84 3.40; H14 -1.60 -3.80 4.95; C15 1.27 1.04 3.70; H16 0.77 1.22 4.67; H17 2.07 0.30 3.91; C18 1.89 2.34 3.19; H19 1.89 2.30 2.04; C20 1.06 3.56 3.57; H21 1.47 4.48 3.11; H22 1.07 3.69 4.66; H23 0.01 3.46 3.25; C24 3.36 2.51 3.58; H25 3.45 2.55 4.68; H26 3.78 3.44 3.16; H27 3.97 1.66 3.22; Cl28 -2.36 2.30 2.34; Al(s) -0.24 0.43 0.03; Al(s) -2.31 2.49 0.13"}}, "notes": ["Whatever has over nine atoms other than H is in a wider cell than the rest. Each energy is taken against its own cell's clean slab.", "No barrier was sought between the gas and its adsorbed state."], "run_times": ["a search for a fragment's poses with the learned potential PET-MAD (154 atoms): 1,552 s on 16 vCPUs (AMD EPYC).", "a search for a step's saddles with the learned potential PET-MAD (154 atoms): 2,571 s on 16 vCPUs (Intel Xeon).", "rev-vdW-DF2 search for a saddle and its ends in our DFT code, with the learned potential PET-MAD choosing the steps, 2 runs (154 atoms): 1,689 to 2,128 s each on 16 vCPUs (Intel Xeon).", "rev-vdW-DF2 relaxation of a slab in our DFT code (126 atoms): 69 s on 16 vCPUs (Intel Xeon).", "rev-vdW-DF2 single point on a slab in our DFT code, with a search for lower electronic states, 3 runs (126 to 154 atoms): 41 to 721 s each on 16 vCPUs (AMD EPYC).", "r²SCAN+rVV10 single point on a slab in our DFT code, with a search for lower electronic states, 2 runs (126 to 154 atoms): 311 to 357 s each on 16 vCPUs (AMD EPYC, Intel Xeon).", "optB88-vdW single point on a slab in our DFT code, with a search for lower electronic states, 2 runs (126 to 154 atoms): 239 to 259 s each on 16 vCPUs (Intel Xeon).", "RPBE single point on a slab in our DFT code, with a search for lower electronic states, 2 runs (126 to 154 atoms): 76 to 196 s each on 16 vCPUs (AMD EPYC, Intel Xeon).", "searches for saddles and their ends with a learned potential, and not DFT (154 atoms): 30 s on one shared H100.", "rev-vdW-DF2 force constants of an adsorbate by finite differences in our DFT code, 5 runs (154 atoms): 707 to 2,664 s each on 16 vCPUs (AMD EPYC, Intel Xeon)."]}